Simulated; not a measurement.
{"formula": "Ni3RhCu", "space_group": "P2_1/m", "property": "magnetic ground state among collinear orders", "method": {"name": "r²SCAN", "program": "dft", "known_error": "On metals of V to Ni other than oxides and halides in our tests, it told rightly whether a magnet has a net moment or is an antiferromagnet in 82 of 96, made strong magnets' net moments 14% too large on average, and gave moments to 13 of 22 that have no magnetic order. Its competing phases and elements may have used any of our builds. Put on one zero, their energies agreed within 0.13 meV per atom in nine of ten, but about one magnetic run in fifty ended in another state."}, "notes": ["The moments are spins alone, and a site's is that within a sphere whose radius is about 0.4 of its atom's shortest bond.", "A label such as Ni1 counts that element's sites, in the structure's order.", "Moments that are too large can reverse the polarisation's sign, as they do in iron.", "In our tests r²SCAN made most magnetic metals' net moments too large, a few by over half. A weak moment can be several times too large, and even a large one may not be real."], "caution": "Some of these results are doubtful; see the notes after them.", "structure": {"cell": {"a": 4.399, "b": 4.15, "c": 6.652, "beta": 108.83}, "sites": [["Ni", "2e", 0.0621, 0.25, 0.3033], ["Ni", "2e", 0.258, 0.25, 0.6947], ["Ni", "2e", 0.8724, 0.25, 0.8989], ["Rh", "2e", 0.4613, 0.25, 0.106], ["Cu", "2e", 0.668, 0.25, 0.5087]], "relaxed_in": "r²SCAN", "starting_structure": "a calculated one from the Alexandria database"}, "values": {"magnetic_order": "ferromagnetic", "kind_of_order_is_decided_in_this_method": true, "net_moment_μB_per_formula_unit": 3.02, "magnetisation_T": 0.61, "site_moments_μB": {"Ni1": 0.77, "Ni2": 0.76, "Ni3": 0.85, "Rh": 0.86}, "spin_polarisation_at_fermi_level_percent": -64, "list_of_orders": [{"order": "parallel spins", "energy_meV_per_magnetic_atom": 0}, {"order": "spins opposed in all of the Ni1–Ni2 pairs at 2.47 Å, none of the Ni2–Ni3 pairs at 2.49 Å, none of the Ni1–Ni2 pairs at 2.51 Å, none of the Ni3–Rh pairs at 2.51 Å, none of the Ni3–Ni3 pairs at 2.53 Å and none of the Ni1–Rh pairs at 2.54 Å", "energy_meV_per_magnetic_atom": 22}, {"order": "spins opposed in none of the Ni1–Ni2 pairs at 2.47 Å, none of the Ni2–Ni3 pairs at 2.49 Å, none of the Ni1–Ni2 pairs at 2.51 Å, all of the Ni3–Rh pairs at 2.51 Å, all of the Ni3–Ni3 pairs at 2.53 Å and none of the Ni1–Rh pairs at 2.54 Å (0.3 μB on Rh)", "energy_meV_per_magnetic_atom": 51}]}, "ground_state": {"method": "r²SCAN", "program": "dft", "energy_above_hull_meV_per_atom": 56}, "notes_on_the_results": {"notes": ["By their coarse meshes of k-points, the list's energies can be several meV off.", "The polarisation is averaged over about 0.1 eV, and is negative since it favours the minority spin.", "This is the lowest state found from 39 collinear starts. The list's distances and energies, per Ni or Rh atom, are from rougher runs with fewer k-points, on the structure relaxed from parallel spins. With the two compared states relaxed and with the full k-points, the best other state lies 19.7 meV per Ni or Rh atom higher. The list leaves out further states, from +54 up.", "The ground state leaves out spin–orbit coupling, which is strong on Rh, and can change or remove the moments, and with them the order and any gap."]}}